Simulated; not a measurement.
{"formula": "BaCaSc2F10", "space_group": "I4/mmm", "property": "lattice thermal conductivity", "of": {"temperature_K": 600}, "method": {"name": "the phonons' Boltzmann equation with three-phonon, four-phonon and isotope scattering, and wave-like tunnelling between branches, on forces from r²SCAN", "program": "The DFT code, phono3py 4.13 and FourPhonon 1.3, with our own scripts for the force constants", "known_error": "In our tests near 300 K, some in PBEsol, crystals that were too anharmonic for this method or had imaginary modes came out at 0.3 to 4 times the measured value."}, "notes": ["The crystal is taken as perfectly ordered, and any mixing of its elements on one kind of site, as in a solid solution, would usually lower the conductivity, and greatly if their masses differ widely.", "An element's sites are numbered in the order in which the structure lists them.", "Wavevectors q are in the reciprocal axes of the conventional cell.", "The remaining notes are on the crystal's structure and ground state.", "The gap of a halide in r²SCAN is typically 25 to 35% too narrow, by our tests."], "caution": "Some of these results are doubtful; see the notes after them.", "structure": {"cell": {"a": 7.8, "c": 11.408}, "sites": [["Ba", "4d", 0, 0.5, 0.25], ["Ca", "4e", 0, 0, 0.2576], ["Sc", "8h", 0.2615, 0.2615, 0], ["F", "8i", 0.3285, 0, 0], ["F", "16m", 0.1786, 0.1786, 0.1588], ["F", "16n", 0, 0.2319, 0.3943]], "relaxed_in": "r²SCAN", "starting_structure": "a guess, made by putting other elements into another crystal's structure, and relaxing or resizing it with learned potentials"}, "values": {"conductivity_W_per_m_K": null}, "ground_state": {"method": "r²SCAN", "program": "dft", "energy_above_hull_meV_per_atom": 2, "magnetic_order": "none"}, "notes_on_the_results": {"notes": ["The conductivity isn't settled, since at 600 K the calculated widths of its phonons are on average 8.0% of their frequencies, and we trust this perturbation theory only up to 8%. The fitted force constants give no imaginary phonon.", "The solution itself came to 1.49 W/(m K), as a mean over directions. That and the figures below may be far off, and count as no values. In our tests, crystals that were too anharmonic mostly came out at 0.4 to 0.9 times their measured conductivities, but CuI at 4 times. The force constants were fitted to the forces in 50 randomly displaced supercells, with Born charges found by perturbation theory with r²SCAN.", "By direction, the solution came to 1.54 W/(m K) in the plane of a and b, and 1.38 along c.", "The heat capacity is 3.20 MJ/(m³ K). In displacements as large as classical thermal motion's, the cubic forces are 23% of the harmonic ones. The strongest bonds set that figure, which says little of a loosely held atom. Over all the modes, most of which carry little heat, the phonons' widths are on average 8.0% of their frequencies. Four-phonon collisions make 16% of the scattering of those that carry the heat.", "Half of the heat is carried by phonons below 58 cm⁻¹, and nine tenths below 314, in a spectrum that reaches 599. Half is carried by free paths of over 4.9 nm, in modes that hold 0.54% of the heat capacity. Half is carried by phonons that are faster than 2.5 km/s, and half by those that live longer than 2.4 ps. These medians follow whichever modes still carry the heat, so more scattering can raise them.", "By frequency, in steps of 50 cm⁻¹ from zero, the shares of the heat are 41, 26, 6, 5, 5, 5, 3, 2 and 1%, with 4% above 450. By branch, counted from the lowest at each wavevector, the first 6 carry 18, 24, 18, 2, 2 and 2%, and the other 78 together 35%.", "These are the 8 modes with the largest shares of the heat on this mesh of 250 wavevectors, each with its number of equivalent wavevectors, its frequency, speed and lifetime, and their joint share: branch 3 at q = (0, 0, 1/5), ×2, 35 cm⁻¹, 5.8 km/s, 9.8 ps, 5.8%; branch 2 at q = (1/5, 0, 0), ×4, 27 cm⁻¹, 3.0 km/s, 9.3 ps, 5.2%; branch 2 at q = (1/5, 0, 1/5), ×8, 32 cm⁻¹, 2.8 km/s, 6.8 ps, 5.2%; branch 3 at q = (1/5, 0, 0), ×4, 52 cm⁻¹, 5.2 km/s, 3.1 ps, 5.1%; branch 3 at q = (1/5, 0, 1/5), ×8, 58 cm⁻¹, 4.4 km/s, 2.7 ps, 5.0%; branch 1 at q = (1/5, 0, 1/5), ×8, 31 cm⁻¹, 2.8 km/s, 5.2 ps, 3.9%; branch 1 at q = (1/5, 0, 0), ×4, 25 cm⁻¹, 2.8 km/s, 6.5 ps, 3.0%; branch 1 at q = (1/5, 1/5, 1/5), ×8, 39 cm⁻¹, 2.5 km/s, 3.9 ps, 2.1%. The modes nearest Γ also stand for the longer waves that the mesh misses, so their shares, and those of the lowest frequencies, depend on the mesh. The four-phonon rates are sampled at random, so the lifetime and share of a mode that is scattered mostly that way can be far off.", "It would be 9% higher without four-phonon scattering, the same with one isotope of each element, and the same by relaxation times, which treat every collision as resisting the flow. Tunnelling between modes gives 56% of it, or 0.83 W/(m K), which is left out of the shares of the heat above. Our own correction for the longest sound waves, which phono3py's mesh samples poorly, gives 7% of the conductivity. In grains of 100 nm, whose walls scatter every phonon, it is 1.42 W/(m K), or 95% as much. That includes 0.83 W/(m K) of tunnelling, which was calculated again with the walls' scattering added to the modes' widths. Of the heat in those grains, tunnelling aside, half is carried below 58 cm⁻¹ and nine tenths below 328, and the lowest three branches carry 56%. With tunnelling, the conductivity within such a grain is 1.48 W/(m K) along a, 1.48 along b and 1.29 along c. Tunnelling isn't calculated again for the mean values without four-phonon scattering and with one isotope of each element, but is held at 0.83 W/(m K).", "By the fitted force constants, the lowest optical mode at Γ is 65 cm⁻¹, moving the atoms mostly along c, with 91% of its kinetic energy on Ba; and the lowest mode of the waves that double the cell, at q = (1/2, 1/2, 0), is 57 cm⁻¹, moving the atoms mostly along c, with 78% of its kinetic energy on Ba and 15% on F (10% on F3). A mode can be low because its atoms are heavy, so these shares needn't show which atom is held most loosely.", "At 600 K its phonons are strongly damped. Heat then also shifts their frequencies, which is left out, and can change the value by a third or more.", "A separate calculation of its harmonic spectrum, by frozen waves, found no imaginary mode at its own wavevectors."]}, "run_times": {"this_property": ["Drawing of randomly displaced supercells: 2 s on 4 vCPUs (AMD EPYC).", "r²SCAN single point, 54 runs: from 9 s (84 atoms, 4 k-points) to 38 s (140 atoms, 6 k-points) on 16 vCPUs (AMD EPYC), summing to 14 min.", "r²SCAN DFPT permittivity and Born charges with their ground state (28 atoms, 3×3×3 k-mesh, further k-points of its own for the field's response): 13 s on 16 vCPUs (AMD EPYC).", "phono3py and FourPhonon, phonon Boltzmann transport with three-phonon scattering and randomly sampled four-phonon processes, after a fit of force constants to given forces (28 atoms, 250 three-phonon q-points): 5.4 min on 16 vCPUs (AMD EPYC).", "Together these used 5.2 vCPU-hours."]}}